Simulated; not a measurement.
{"formula": "CsBe2MoF8", "space_group": "R-3", "property": "orbital make-up of the electronic states", "method": {"name": "r²SCAN+U (U = 2.7 eV on Mo), with Löwdin's projections of the states", "program": "our DFT code", "known_error": "In our tests on eleven compounds of Cr to Ni, VASP's U, which acts on other orbitals than our DFT code's, gave the d states 1 to 9 points more of the valence edge, in one made the lowest empty state another band's, and moved the d states' centre up by up to 0.4 eV and the anion's p down by up to 0.6 in the five where those were compared, while another choice of orbitals often changes a share by 10 to 60% of itself."}, "notes": ["Our DFT code projects the states on free atoms' orbitals, made orthogonal by Löwdin's method, and our own script averages over energy, so counts and shares are approximate.", "A shell's centre is the mean energy of the middle 80% of its filled states, over all its element's atoms, and its marks are the means around their 10% and 90% points. Its count includes its share of the bonds, so a formally empty shell has one too.", "What a shell has below the lowest energy that is counted, as in the 2s bands of N, O and F, is left out, so its count can be short.", "Energies are from the valence-band top, and states are counted down to −12 eV, or −17 for Cs 5p. A shell may have gaps between its marks, so its centre is a mean and needn't be a level. Weight in a distant band can pull a mark far out, and the centre too.", "The U lowers the filled states of the shell that it acts on and raises the empty ones, so these figures depend on its size.", "The shares of the highest filled and the lowest empty state are means over any states that are degenerate with them. Those within 0.3 eV can differ, since a flatter band nearby can outweigh that state.", "The rest of the states lies in shells that aren't named, such as most elements' outer s, or in no orbital, as between the atoms. Most metals' empty p shells aren't projected on, so their neighbours' counts and shares take in part of that weight.", "The empty d shell of Cs isn't projected on, so the other atoms' shares take in part of that weight.", "These states are calculated without spin–orbit coupling, which would split Cs 5p.", "The remaining notes are on the crystal's structure and ground state.", "The gap in r²SCAN+U may be too narrow, but a U on Mo or W can also open a gap in a crystal that is really a metal.", "r²SCAN+U can choose the wrong magnetic order, or give one to a crystal that really has none."], "caution": "The crystal's structure or ground state is in some doubt; see the notes after the results.", "structure": {"cell": {"a": 4.957, "c": 26.008}, "sites": [["Cs", "3a", 0, 0, 0], ["Be", "6c", 0, 0, 0.2361], ["Mo", "3b", 0, 0, 0.5], ["F", "6c", 0, 0, 0.2931], ["F", "18f", 0.0255, 0.3851, 0.8805]], "relaxed_in": "r²SCAN+U (U = 2.7 eV on Mo)", "starting_structure": "a calculated one from the Alexandria database"}, "values": {"filled_shells": {"Cs 5p": {"electrons_per_atom": 5.9, "centre_eV": -5.62, "lower_mark_eV": -5.9, "upper_mark_eV": -4.4}, "Mo 4d": {"electrons_per_atom": 3.8, "centre_eV": -2.22, "lower_mark_eV": -6.2, "upper_mark_eV": 0.0}, "F 2p": {"electrons_per_atom": 5.6, "centre_eV": -4.0, "lower_mark_eV": -6.1, "upper_mark_eV": -2.2}}, "shares_within_0.3_eV_of_the_valence_band_top_percent": {"Mo 4d": 70, "F 2p": 27, "the rest": 3}, "shares_within_0.3_eV_of_the_conduction_band_bottom_percent": {"Mo 4d": 84, "F 2p": 10, "the rest": 5}, "shares_of_the_highest_filled_state_percent": {"Mo 4d": 69, "F 2p": 27, "the rest": 4}, "shares_of_the_lowest_empty_state_percent": {"Mo 4d": 92, "F 2p": 6, "the rest": 1}, "other_spins_edge_below_the_valence_band_top_eV": 2.01, "other_spins_edge_above_the_conduction_band_bottom_eV": 0.14, "top_and_bottom_have_opposite_spins": true}, "ground_state": {"method": "r²SCAN+U", "program": "our DFT code", "energy_above_hull_meV_per_atom": 3, "magnetic_order": "ferromagnetic", "kind_of_order_is_decided_in_this_method": false}, "notes_on_the_results": {"notes": ["The highest energy at which Cs 5p holds most of the states is −5.55 eV, with no empty range between that and the next filled states.", "The remaining notes are on the crystal's structure and ground state.", "The magnetic order is undecided, since the lowest states are too close to rank with confidence."]}, "run_times": {"this_property": ["Our DFT code, r²SCAN+U single point with density of states (12 atoms, 6×6×6 k-mesh, 13×13×13 k-mesh for the density of states, spin-polarised): 64 s on 16 vCPUs (Intel Xeon)."]}}